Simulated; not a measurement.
{"formula": "Zr5Mn4In", "space_group": "P4/mmm", "property": "optical response and colour of a metal", "method": {"name": "r²SCAN", "program": "dft", "known_error": "In our tests on 21 metals, its reflectance near 633 nm missed the measured one by 4 percentage points in the median, but by 19 to 28 in copper, TiN and AuAl₂, and in an earlier test by 38 in VN."}, "notes": ["The spectrum is that of independent particles, without local fields or spin–orbit coupling. The free electrons' damping isn't calculated, but taken as 0.1 eV. The transitions between bands are smeared by 0.1 eV, and their lifetimes, which would smooth peaks and dips, are left out.", "A reflectance is a flat surface's at normal incidence, and the colour is that of its mirror reflection in daylight. They and ε are means over polarisations. The film is free-standing and has that mean ε, and the sunlight is AM1.5G. The sphere is far smaller than the wavelength, and a value for a range is a mean over photon energy.", "These are the figures of the magnetic order that is given, and can change much with that order. The plasma energy and colour can be far off if the moments are false.", "The lowest plasmon is taken as the first energy at which ε₁ rises through zero with an ε₂ under 2, or under 5 if that zero is sharp. The strongest peak of energy loss can lie far higher. Over 8 eV ε₁ often grazes zero, so the plasmon can be many eV wide, and another zero could have counted. Its energy hasn't been tested against measurement.", "The remaining notes are on the crystal's structure and ground state.", "r²SCAN can give a metal moments that are too large, or that the real one lacks, and can choose the wrong order.", "r²SCAN's large moments on Mn made several metals' volumes over 5% too large in our tests."], "caution": "The crystal's structure or ground state is in some doubt; see the notes after the results.", "structure": {"cell": {"a": 3.102, "c": 20.471}, "sites": [["Zr", "1a", 0, 0, 0], ["Zr", "2g", 0, 0, 0.1945], ["Zr", "2g", 0, 0, 0.3858], ["Mn", "2h", 0.5, 0.5, 0.0953], ["Mn", "2h", 0.5, 0.5, 0.291], ["In", "1d", 0.5, 0.5, 0.5]], "relaxed_in": "r²SCAN", "starting_structure": "a guess, made by putting other elements into a known structure and scaling its cell"}, "values": {"unscreened_plasma_energy_of_free_electrons_eV": 3.28, "least_unscreened_plasma_energy_over_polarisations_eV": 1.16, "polarisation_of_plasmon_and_onset": "across c", "lowest_plasmon_eV": 14.79, "interband_onset_eV": null, "reflectance_percent": {"450 nm": 49, "550 nm": 52, "633 nm": 56, "650 nm": 56}, "permittivity_at_633_nm": {"ε1": -2.2, "ε2": 20}, "interband_ε2": {"0.5 eV": 64, "0.75 eV": 61, "1 eV": 45, "1.25 eV": 30, "1.5 eV": 24, "2 eV": 19, "3 eV": 13, "5 eV": 8.6}, "plasmonic_quality_−ε1/ε2_at_633_nm": 0.11, "colour_CIELAB": {"L*": 78, "a*": 1, "b*": 4, "C*": 4}, "sunlight_absorbed_by_an_opaque_piece_percent": 41, "daylight_through_a_10_nm_film_percent": 26, "width_of_hyperbolic_range_eV": 0.0, "absorption_of_a_small_sphere_in_water_um2_per_um3": {"400 to 700 nm": 17, "700 to 1350 nm": 5.3}, "mean_interband_ε2_from_800_to_2500_nm": 43}, "ground_state": {"method": "r²SCAN", "program": "dft", "energy_above_hull_meV_per_atom": 124, "magnetic_order": "antiferromagnetic"}, "notes_on_the_results": {"notes": ["The free electrons' plasma energy is 3.28 eV (3.9 across c and 1.2 along c). The plasmon is given for light polarised across c, where the crystal conducts best. That polarisation's ε₁ first rises through zero at 3.09 eV, but with an ε₂ of 13 that is too damped to count as a plasmon. The lowest zero that is sharp, or has little loss, is the plasmon at 14.79 eV.", "For light polarised across c, the ε₂ of the transitions between bands is already over 1 at 0.3 eV, the lowest energy that is looked at, so no onset is given. A clear window, in which it stays under 1 just above the plasmon, is looked for only where the plasmon lies under 5 eV.", "The absorption of a small sphere of it in water has no strong, clear peak between 0.5 and 5 eV, but rises to 60 μm² per μm³ by 5 eV. The sphere's plasmon needs ε₁ near −3.5 and a small ε₂.", "From 0.3 eV, the lowest energy that is looked at, to 0.88 eV, ε₁ is negative for one polarisation and positive for another, and that is the widest of several such stretches. But to count as hyperbolic it has to be larger in size than ε₂ in both, and no such range is 0.05 eV wide. Within that stretch it comes nearest at 0.44 eV, where ε is −69 + 95i across c and 47 + 65i along c.", "The remaining notes are on the crystal's structure and ground state.", "The crystal's relaxation moved far from the starting structure."]}, "run_times": {"this_property": ["r²SCAN single point with independent-particle optics (10 atoms, 484 k-points, 242-point k-mesh for the optics, 171 bands, k·p interpolation between the k-points, spin-polarised): 88 s on 16 vCPUs (AMD EPYC)."]}}